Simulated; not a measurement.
{"formula": "Na3SbS4", "space_group": "P-42_1c", "property": "the optical frequencies, with the atoms that move in each", "method": {"name": "lattice dynamics at Γ, starting from the crystal as relaxed in vdW-DF3-opt2", "program": "VASP 6.6.1", "run_in": "vdW-DF3-opt2", "as_run": ["VASP calculated the vibrations at Γ from displacements in vdW-DF3-opt2, for the relaxed crystal."], "in_general": "The harmonic frequencies at the zone centre of the primitive cell are calculated in the ground state's own method and magnetic order, for a metal or an insulator. They leave out the longitudinal shift, anharmonicity and the rest of the zone, so they can't show that a crystal is stable. Against 15 or more crystals' measurements, r²SCAN's and HSE06's highest frequency was typically 2 or 3% off, more if soft. Our DFT code gives the force constants, or VASP the forces on displaced atoms, from which our own scripts take them. The scripts impose the crystal's symmetry and the acoustic sum rule, and find the modes."}, "notes": ["VASP calculated the vibrations at Γ from displacements in vdW-DF3-opt2, for the relaxed crystal."], "values": {"lowest_optical_vibration_at_Γ_in_cm⁻¹": 31, "highest_vibration_at_Γ_without_the_longitudinal_shift_in_cm⁻¹": 373}, "structure": {"cell": {"a": 7.087, "c": 7.238}, "sites": [["Na", "2a", 0, 0, 0], ["Na", "4d", 0, 0.5, 0.0652], ["Sb", "2b", 0, 0, 0.5], ["S", "8e", 0.1753, 0.2113, 0.3143]], "relaxed_in": "vdW-DF3-opt2", "starting_structure": "a measured one from the Crystallography Open Database"}, "notes_on_the_results": {"notes": ["Optical vibrations at Γ in cm⁻¹, each with the element that has the largest share of its kinetic energy: 31 (×2, 58% Na), 66 (×2, 77% Na), 66 (80% Na), 77 (82% Na), 77 (×2, 49% Sb), 78 (59% Sb), 106 (×2, 59% S), 111 (×2, 74% S), 115 (60% S), 122 (82% S), 130 (×2, 75% Na), 134 (75% Na), 145 (57% Na), 146 (×2, 78% Na), 147 (58% S), 153 (99% S), 154 (×2, 45% Na), 154 (71% Na), 159 (62% S), 171 (89% S), 176 (82% S), 181 (×2, 87% Na), 186 (67% S), 188 (91% S), 195 (×2, 51% S), 205 (×2, 67% S), 339 (100% S), 343 (100% S), 361 (78% S), 362 (×2, 78% S), 372 (72% S), 373 (×2, 72% S). In a polar crystal these are the transverse frequencies.", "Each element's frequency in cm⁻¹, if one of its atoms moved in every primitive cell, all in step, with the other atoms held, as a root mean square over sites and directions: Na 135, Sb 199 and S 224. The root mean square of all the frequencies at Γ, with the three acoustic ones as zero, is 192 cm⁻¹."]}, "run_times": {"this_calculation": ["VASP, vdW-DF3-opt2 forces in one displaced cell for Γ phonons, 13 runs (16 atoms, 48 k-points): 2.8 to 4.9 min each on 16 vCPUs, summing to 47 min."]}}